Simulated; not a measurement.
{"formula": "K2Tl2CdF6", "space_group": "C2/m", "property": "Bader charges", "method": {"name": "r²SCAN, with Bader's analysis of the density", "program": "our DFT code", "known_error": "In our tests on over 100 crystals, our DFT code's and VASP's mean charges of an element differed by 0.01 e in the median, and by about 0.3 e at most, in perchlorates, where our DFT code's match a calculation with all the electrons."}, "notes": ["A Bader charge is not an oxidation state: in a salt it's usually smaller, and in an alloy it also counts how the atoms share the space.", "Our own script averages the atoms' charges, and gives any maximum of the density on a bond between two like atoms of a non-metal or metalloid to those atoms.", "The values leave out spin–orbit coupling.", "The remaining notes are on the crystal's structure and ground state.", "Without spin–orbit coupling, the gap in r²SCAN of a halide of Tl or Pb is typically about 10% too narrow.", "With spin–orbit coupling a gap in r²SCAN is usually too narrow, so it needn't be nearer the real one than the gap without."], "values": {"mean_charges_e": {"K": 0.88, "Tl": 0.84, "Cd": 1.46, "F": -0.82}, "mean_basin_volumes_Å3": {"K": 19.1, "Tl": 29.9, "Cd": 14.5, "F": 16.4}}, "structure": {"cell": {"a": 6.607, "b": 10.9, "c": 6.489, "beta": 107.33}, "sites": [["K", "4g", 0, 0.3442, 0], ["Tl", "4h", 0, 0.1749, 0.5], ["Cd", "2a", 0, 0, 0], ["F", "4i", 0.1997, 0, 0.7687], ["F", "8j", 0.2002, 0.1502, 0.1929]], "relaxed_in": "r²SCAN", "starting_structure": "a calculated one from the Alexandria database"}, "ground_state": {"method": "r²SCAN", "program": "our DFT code", "energy_above_hull_meV_per_atom": 46, "magnetic_order": "none"}, "notes_on_the_results": {"notes": ["The basins leave out 6% of the cell, where the density is under 0.001 electrons per bohr³."]}, "run_times": {"this_property": ["Our DFT code, r²SCAN single point with Bader charges (11 atoms, 192 k-points): 32 s on 4 vCPUs (Intel Xeon)."]}}